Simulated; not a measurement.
{"material": "amorphous Si₅₂Al₁₉Sc₁₉Ti₁₀ oxide", "family": "silicate, aluminate and oxynitride glasses", "design": {"Al": 19, "Mg": 0, "Sr": 0, "La": 0, "Y": 0, "Sc": 19, "Ta": 0, "Ti": 10, "nitrogen": 0}, "nominal_atomic_percent": {"Si": 18.5, "Al": 6.76, "Sc": 6.76, "Ti": 3.56, "O": 64.41}, "method": "A learned potential (a NEP fitted to r²SCAN) cooled 16 melts of about 399 atoms from 3718 K at 7 K/ps in LAMMPS. Anions were kept from pairing in the melts, and any percentage of N in the name is of the anions. The densities and neighbours are the potential's, at 300 K, over the 16 that stayed amorphous. The mean coordination counts the anions around a cation, which lie within 2.4 Å of Al, 2.75 Å of Sc, 2.1 Å of Si and 2.55 Å of Ti. The neighbours are counted in the same way. The rest are means over small cells, which the potential quenched faster. r²SCAN in the DFT code relaxed the atoms without spin, in a cell whose volume the potential had set, and HSE06 was run on the result. A gap lies between a cell's highest filled and lowest empty levels at Γ, so tail and defect states count. The formation energy is from the elements' crystals and O₂ and N₂ molecules, with no correction. The quench is many orders of magnitude faster than any real melt's, and the glass has no hydrogen or pores, so a deposited film may be denser or lighter. This composition may crystallise or unmix when it is really melted.", "check_against_measurements": {"summary": "This method's density was compared with 56 measurements on bulk silicate, aluminate and oxynitride glasses, of which 23 were new after the potential's last refit. It was 4% low on average and 11% low at worst, in the only glass with Ta, and a change between two glasses was off by 3.7% (root mean square). Only one glass had Ti, and every one with nitrogen also had Mg, Sr, Sc, Y or La. The number density is the same quantity over the known mean mass, so it has the same errors. No deposited film was compared, and nor was any gap, formation energy or coordination number.", "properties": {"density": {"bar": "met", "least_change_taken_as_resolved": "8%"}, "number density": {"bar": "met", "least_change_taken_as_resolved": "8%"}}}, "density_g_per_cm3": {"mean": 2.65, "standard_error": 0.016}, "atoms_per_nm3": {"mean": 72.317, "standard_error": 0.443}, "mean_coordination": {"mean": 4.431, "standard_error": 0.007}, "formation_energy_ev_per_atom": {"mean": -3.096, "standard_error": 0.009}, "r2scan_gap_ev": {"mean": 3.431, "standard_error": 0.107}, "hse06_gap_ev": {"mean": 4.758, "standard_error": 0.112}, "each_glass_density_g_per_cm3": [2.608, 2.571, 2.711, 2.68, 2.599, 2.534, 2.604, 2.695, 2.624, 2.728, 2.678, 2.715, 2.568, 2.637, 2.707, 2.742], "neighbours": {"Al": {"O": {"number": 4.227, "distance_angstrom": 1.793}}, "Sc": {"O": {"number": 5.65, "distance_angstrom": 2.164}}, "Si": {"O": {"number": 4.003, "distance_angstrom": 1.63}}, "Ti": {"O": {"number": 4.736, "distance_angstrom": 1.914}}}, "small_cells": {"asked": 6, "relaxed": 6, "with_hse06": 6, "whose_relaxation_ended_early": 0, "with_crystalline_order": 0}, "run_times": ["a learned potential's quench at 7 K/ps in LAMMPS, 4 melts to a run, 4 runs (399 to 402 atoms): 4,331 to 5,026 s each on 4 vCPUs (AMD EPYC).", "a learned potential's quench of 6 small cells in LAMMPS (79 atoms): 285 s on 4 vCPUs (AMD EPYC).", "r²SCAN relaxation, 6 runs (79 to 81 atoms): 39 to 58 s each on 16 vCPUs (AMD EPYC, Intel Xeon).", "r²SCAN single point, 6 runs (79 to 81 atoms): 6 to 10 s each on 16 vCPUs (AMD EPYC, Intel Xeon).", "HSE06 single point, 6 runs (79 to 81 atoms): 11 to 44 s each on 16 vCPUs (AMD EPYC)."]}